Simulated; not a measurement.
{"step": "Rh(acac)3* → Rh(acac)2* + acac*", "abbreviations": {"acac": "acetylacetonate, C5H7O2"}, "face": "Rh(100)", "about": "Part of a network of reactions for the thermal atomic layer deposition of Rh on itself. The slab was cut from the crystal at rev-vdW-DF2's lattice (a = 3.811 Å), and is 7.6 Å thick, with its lowest 60% of atoms held. In rev-vdW-DF2 its surface energy is 14% above that of the lowest face that was tried, (111). In rev-vdW-DF2's tests of this slab with Cl, CO and an adatom, a finer k-mesh than the energies' moved an energy of adsorption by up to 0.01 eV (0.6%), a wider cell (where the site was the same) by 0.007 eV (0.4%), and more held layers by 0.02 eV (1.1%), where the percentages are of those energies' mean size.", "method": "Plane-wave PAW DFT in our DFT code. rev-vdW-DF2 made the structures and vibrations, from starts that learned potentials proposed, and r²SCAN+rVV10, optB88-vdW and RPBE are single points on those structures. optB88-vdW is close kin to rev-vdW-DF2, so their agreement shows little, and RPBE has no dispersion, so it binds large fragments too weakly. A star marks what is adsorbed. Each fragment is alone in its cell on a clean face, where a film that grows is crowded and rough. Energies are electronic, with no zero-point energy unless they say so. The slab is Rh125, with its lowest 75 atoms held, in a cell of 1.82 nm² by 27.5 Å, with a dipole correction. Its k-mesh is 2×2 shifted for structures and 3×3 shifted for energies, which are extrapolated from a Gaussian smearing of 0.2 eV. Each energy had a search for lower electronic states. rev-vdW-DF2's also tested for a magnet, and the other methods have spin only where it found one. Wavenumbers are with the slab held still, so by the reduced mass the stretch of a bond to one of its atoms is too low, by up to about half where that atom is much the lighter. Reactants and products are each at their lowest found, and apart, from runs that aren't among those timed here. For a metal complex that any cycle doses, a whole silane, H2, O2, O3 and N2O, that is only among the forms in which it lands from the gas. Free molecules and solids were relaxed in rev-vdW-DF2 too, in cells and meshes of their own, and each method has one cutoff for them and the slab. Atoms count as bonded within 1.22 times the sum of their covalent radii plus 0.1 Å, and hollows of different stacking aren't told apart.", "search": "The learned potential PET-MAD began 32 scans, and refined the lowest, which it also tried at 24 other places. Another learned potential climbed from 32 copies of the lowest tops. DFT tried 2 of the lowest paths, and a lower one may exist. Moves between sites and conformers are taken to be faster than the step. One calculator jumped between all these structures, which is the likely cause of any warning on its trajectory's energy.", "known_errors": ["Against 15 barriers of small molecules on Ru, Rh, Ir and NiAl, derived from measurements (three are those of functionals that match molecular beams, one of them RPBE), the mean absolute error was 0.41 eV (46% of the mean size) in rev-vdW-DF2, 0.50 (55%) in r²SCAN+rVV10, 0.35 (39%) in optB88-vdW and 0.16 (18%) in RPBE. On average rev-vdW-DF2 put the 7 from the gas 0.56 eV (77%) too low, the 5 splittings on the surface 0.29 eV (31%) too low and the 3 recombinations 0.28 eV (22%) too high. In rev-vdW-DF2, 29 differences between them of over 0.2 eV (0.87 on average) were 58% off, and 86% had the right sign. So rev-vdW-DF2 missed our pass mark (0.2 eV and 25%, with differences under 50% off and 85% right in sign). RPBE met it. Trends between faces are barely tested. No measured case had a halogen, a precursor or a large ligand, or was on Mo or a silicide.", "In all 26 whole reactions that were checked against tabulated enthalpies (of metal halides, carbonyls and RuO₄), all four methods put the way from the gaseous precursor to the film too far uphill, by a mean 1.6 to 1.9 eV a molecule (47% to 57% of the mean size). Their spread doesn't show this error, and how it's shared among the steps is unknown.", "A random 162 steps were searched again on PET-MAD alone, about three times as hard and from another seed. In rev-vdW-DF2 its top was over 0.1 eV lower (about 14% of a typical barrier) in 24, and that much higher in 11. Only 10 of the lower ones were converged saddles that lead to the products, and those were at most 0.5 eV lower.", "As a test of the program alone, VASP made r²SCAN+rVV10 single points on the same structures for 1099 steps of smaller fragments without spin. Its barriers differed from our DFT code's by a mean 0.004 eV (0.6% of their mean size), and by at most 0.03."], "outcome": "The top is a saddle that was converged on DFT's forces, with a negative curvature along its mode. DFT relaxations from its two sides gave the structures before and after it. Those could stop at 0.05 eV/Å, so either may be a shelf and no true minimum. It's the highest point of a path of several stages, not all of which DFT followed. The reactants are still whole on both sides of this saddle, so it only changes how they're bound. A further search went on from there towards the products, and its top lies 1.44 eV lower in rev-vdW-DF2.", "top_above_the_reactants_eV": {"rev-vdW-DF2": 0.63, "r²SCAN+rVV10": 0.64, "optB88-vdW": 0.66, "RPBE": 0.81, "range": "0.18 eV, 26% of their mean size (0.03 eV without RPBE)"}, "top_above_the_free_molecule_eV": {"rev-vdW-DF2": -2.22, "r²SCAN+rVV10": -3.07, "optB88-vdW": -2.26, "RPBE": 1.64, "range": "4.71 eV, 205% of their mean size (0.85 eV without RPBE)", "signs": "differ, but only by RPBE's"}, "reaction_energy_eV": {"rev-vdW-DF2": -1.78, "r²SCAN+rVV10": -2.08, "optB88-vdW": -1.6, "RPBE": -0.65, "range": "1.43 eV, 94% of their mean size (0.48 eV without RPBE)", "signs": "agree"}, "rates": {"about": "By transition-state theory, at kT/h over the highest in free energy of the top and the two sides, with no tunnelling, diffusion or count of equivalent paths. Where two fragments meet, a constant is per site, and is to be multiplied by both coverages. The adsorbate's atoms vibrate harmonically on a rigid slab, with imaginary modes and those under 50 cm⁻¹ raised to that, which understates the entropy of what is loosely bound.", "°C": [200, 300, 400], "forward": {"rev-vdW-DF2_zero_point_change_to_the_top_eV": -0.06, "rev-vdW-DF2_prefactor_over_the_top_at_300_°C_per_s": "5.2e+12", "log10_rate_constant_per_s": {"rev-vdW-DF2": [6.5, 7.6, 8.4], "r²SCAN+rVV10": [6.5, 7.6, 8.4], "optB88-vdW": [6.2, 7.4, 8.2], "RPBE": [4.7, 6.1, 7.2], "range": [1.8, 1.5, 1.2], "range_without_RPBE": [0.3, 0.2, 0.2]}}, "backward": {"rev-vdW-DF2_zero_point_change_to_the_top_eV": 0.05, "rev-vdW-DF2_prefactor_over_the_top_at_300_°C_per_s": "6.2e+13", "log10_rate_constant_per_s": {"rev-vdW-DF2": [-12.5, -7.9, -4.7], "r²SCAN+rVV10": [-15.7, -10.6, -6.9], "optB88-vdW": [-10.9, -6.6, -3.6], "RPBE": [-2.3, 0.5, 2.5], "range": [13.4, 11.1, 9.4], "range_without_RPBE": [4.8, 4.0, 3.3]}}, "from_the_gas": {"about": "Of an ideal gas that is trapped at every collision, and then either leaves or takes this step, on 15 sites a nm².", "collisions_per_site_and_s_at_10_Pa": [4000.0, 3700.0, 3400.0], "log10_chance_per_collision": {"rev-vdW-DF2": [0.0, 0.0, 0.0], "r²SCAN+rVV10": [0.0, 0.0, 0.0], "optB88-vdW": [0.0, 0.0, 0.0], "RPBE": [-25.4, -22.5, -20.5], "range": [25.4, 22.5, 20.5], "range_without_RPBE": [0.0, 0.0, 0.0]}}}, "in_rev-vdW-DF2": {"apart": {"Rh(acac)3*": "C to 1 Rh (×5); O to 1 Rh (×2)", "Rh(acac)2*": "Rh to 1 Rh; C to 1 Rh (×6); O to 1 Rh (×2)", "acac*": "C to 1 Rh (×2); O to 1 Rh (×2); C to 2 Rh"}, "along_the_path": {"before": {"eV_against_the_top_on_the_structures_mesh": -0.57, "parting_Rh1–O15_Å": 2.04, "bonded": "C to 1 Rh (×4); O to 1 Rh (×3); C to 2 Rh"}, "top": {"eV_against_the_top_on_the_structures_mesh": 0.0, "parting_Rh1–O15_Å": 2.06, "bonded": "Rh to 1 Rh; C to 1 Rh (×3); O to 1 Rh (×3); C to 2 Rh (×2); H to 1 Rh"}, "after": {"eV_against_the_top_on_the_structures_mesh": -1.25, "parting_Rh1–O15_Å": 2.03, "bonded": "Rh to 3 Rh; C to 1 Rh (×5); O to 1 Rh (×4); C to 2 Rh"}}, "at_the_top": {"bonds_to_the_slab_Å": {"Rh1–Rh(s)": [3.15], "C6–Rh(s)": [2.33], "O7–Rh(s)": [1.98], "C8–Rh(s)": [2.21, 2.4], "H9–Rh(s)": [1.97], "C20–Rh(s)": [2.12], "O21–Rh(s)": [2.1], "C22–Rh(s)": [2.38, 2.45], "C24–Rh(s)": [2.18], "O29–Rh(s)": [2.03]}, "own_bonds_Å": {"C2–C6": 1.52, "C6–O7": 1.36, "C6–C8": 1.5, "C8–H9": 1.14, "C8–C10": 1.47, "C10–C11": 1.51, "Rh1–O15": 2.06, "C10–O15": 1.28, "C16–C20": 1.51, "Rh1–O21": 2.04, "C20–O21": 1.39, "C20–C22": 1.46, "C22–C24": 1.45, "C24–C25": 1.51, "Rh1–O29": 2.09, "C24–O29": 1.39, "C30–C34": 1.51, "Rh1–O35": 2.01, "C34–O35": 1.28, "C34–C36": 1.41, "C36–C38": 1.4, "C38–C39": 1.51, "Rh1–O43": 2.0, "C38–O43": 1.29}, "bader_charge_e": -0.77, "bader_charges_e": {"Rh1": 1.29, "C2": 0.02, "C6": 0.49, "O7": -0.97, "C8": -0.17, "C10": 0.76, "C11": 0.01, "O15": -1.06, "C16": 0.03, "C20": 0.44, "O21": -0.96, "C22": -0.1, "C24": 0.46, "C25": 0.03, "O29": -0.97, "C30": 0.02, "C34": 0.76, "O35": -1.02, "C36": -0.05, "C38": 0.71, "C39": 0.03, "O43": -1.02}, "work_function_eV": {"clean": 5.37, "with_it": 3.91}, "d_band_centre_of_the_bonded_atoms_when_clean_eV": -1.69, "largest_move_of_a_slab_atom_Å": 0.17, "wavenumbers_cm-1": "83i 21 39 48 61 65 73 82 85 98 111 115 140 152 160 170 179 180 188 194 201 212 216 216 226 231 241 248 263 272 284 292 299 354 371 373 392 408 421 429 447 450 501 534 539 547 559 584 591 621 631 648 657 681 767 790 808 814 833 844 930 933 934 939 956 975 986 986 989 999 1002 1010 1012 1016 1019 1043 1105 1134 1149 1161 1186 1196 1224 1254 1256 1329 1333 1334 1340 1346 1348 1383 1390 1396 1399 1401 1404 1406 1414 1414 1416 1419 1421 1426 1430 1450 1502 1536 2495 2888 2889 2895 2915 2942 2954 2954 2956 2980 2983 3010 3010 3011 3015 3015 3022 3054 3055 3057 3119", "structure_Å": "Rh1 0.00 0.00 2.93; C2 -0.86 -4.13 3.05; H3 -0.43 -5.14 3.03; H4 -1.95 -4.19 2.95; H5 -0.63 -3.66 4.04; C6 -0.27 -3.24 1.97; O7 -0.85 -2.01 1.92; C8 1.22 -3.18 1.86; H9 1.69 -4.21 1.96; C10 1.95 -2.30 2.78; C11 3.37 -2.66 3.14; H12 3.38 -3.03 4.18; H13 3.79 -3.44 2.48; H14 4.01 -1.77 3.10; O15 1.46 -1.35 3.48; C16 -2.01 3.46 2.96; H17 -1.86 4.55 2.92; H18 -1.93 3.11 4.00; H19 -3.03 3.24 2.60; C20 -0.99 2.74 2.10; O21 -1.24 1.37 2.07; C22 0.38 3.23 2.11; H23 0.49 4.23 2.54; C24 1.60 2.44 2.09; C25 2.79 2.91 2.90; H26 2.87 4.01 2.90; H27 2.68 2.55 3.94; H28 3.72 2.49 2.49; O29 1.55 1.06 2.00; C30 -3.24 -0.95 5.55; H31 -3.49 -0.64 6.57; H32 -4.06 -0.67 4.87; H33 -3.14 -2.04 5.50; C34 -1.96 -0.31 5.05; O35 -1.55 -0.79 3.95; C36 -1.36 0.72 5.80; H37 -1.83 0.98 6.75; C38 -0.19 1.41 5.46; C39 0.37 2.45 6.39; H40 -0.24 2.57 7.29; H41 1.39 2.16 6.68; H42 0.44 3.41 5.87; O43 0.50 1.27 4.39; Rh(s) -1.05 0.76 0.06; Rh(s) -0.94 -4.51 0.12; Rh(s) -1.03 -1.88 -0.04; Rh(s) 1.75 -4.67 0.05; Rh(s) 1.75 -1.95 0.10; Rh(s) -1.01 3.48 0.11; Rh(s) 1.71 3.41 0.14; Rh(s) 1.73 0.71 0.01"}}, "notes": ["Rh(acac)3* is taken as it lands from the gas, with no full bond from its Rh to the slab. A form with one may be much lower, and may be the one in which it lands on another face.", "Whatever has over nine atoms other than H is in a wider cell than the rest. Each energy is taken against its own cell's clean slab.", "In RPBE the reactant lies above the free molecule at this structure, so that method's rates here mean little."], "run_times": ["a search for a fragment's poses with the learned potential PET-MAD (168 atoms): 4,399 s on 16 vCPUs (Intel Xeon).", "a search for a step's saddles with the learned potential PET-MAD, 2 runs (168 atoms): 3,190 to 5,618 s each on 16 vCPUs (AMD EPYC, Intel Xeon).", "rev-vdW-DF2 search for a saddle and its ends in our DFT code, with the learned potential PET-MAD choosing the steps, 2 runs (168 atoms): 2,181 to 2,695 s each on 16 vCPUs (AMD EPYC).", "rev-vdW-DF2 relaxation of a slab in our DFT code (125 atoms): 209 s on 16 vCPUs (Intel Xeon).", "a run of our DFT code that needed more memory, 2 runs (125 to 168 atoms): 292 to 1,071 s each on 16 vCPUs (Intel Xeon).", "rev-vdW-DF2 single point on a slab in our DFT code, with a search for lower electronic states, 2 runs (125 to 168 atoms): 532 to 957 s each on 32 vCPUs (AMD EPYC, Intel Xeon).", "r²SCAN+rVV10 single point on a slab in our DFT code, with a search for lower electronic states, 2 runs (125 to 168 atoms): 551 to 746 s each on 16 vCPUs (AMD EPYC, Intel Xeon).", "optB88-vdW single point on a slab in our DFT code, with a search for lower electronic states, 2 runs (125 to 168 atoms): 224 to 298 s each on 16 vCPUs (AMD EPYC).", "RPBE single point on a slab in our DFT code, with a search for lower electronic states, 2 runs (125 to 168 atoms): 101 to 314 s each on 16 vCPUs (AMD EPYC, Intel Xeon).", "rev-vdW-DF2 single point on a slab in our DFT code, with a search for lower electronic states (125 atoms): 273 s on 16 vCPUs (Intel Xeon).", "searches for saddles and their ends with a learned potential, and not DFT (168 atoms): 27 s on one shared H100.", "rev-vdW-DF2 force constants of an adsorbate by finite differences in our DFT code, 8 runs (168 atoms): 1,730 to 6,921 s each on 16 vCPUs (AMD EPYC, Intel Xeon)."]}